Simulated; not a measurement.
{"material": "amorphous HfSiO₄", "defect": "H in place of O", "method": "These results are calculated by density functional theory, in the hybrid HSE06 unless a key names another functional. The film is modelled by 6 periodic cells, with no surface, which were chosen from 8 for a low energy, a wide gap and few dangling bonds. First the learned potential PET-MAD-S 1.6 quenched them from the melt at about 70 K/ps, with springs to keep hot anions from pairing. r²SCAN then aged each by keeping whichever of over 100 local disturbances lowered it, and r²SCAN+rVV10 relaxed it to zero stress. Plain r²SCAN then relaxed its atoms once more. Each site is a random O atom of a cell. The film only relaxes about the defect, and isn't melted or annealed with it, so an impurity that was there during growth may be bonded otherwise. Our plane-wave PAW DFT code relaxed each charge at fixed volume and spin, first in r²SCAN (500 eV) from distorted starts and from the neighbouring charges' structures, and then in HSE06 (450 eV) from the best of those, at Γ. Spin–orbit coupling and zero-point motion are left out. Charged cells have Kumagai and Oba's correction, and vertical levels that of Gake et al., both in our own code, with the film's dielectric constants from perturbation theory in r²SCAN, at Γ in one to three of its cells.", "known_error": "In our tests, mostly on vacancies, H and main-group guests in oxides and nitrides, a site's thermodynamic level in HSE06 moved by 0.05 eV in VASP at the same structures (root mean square), by 0.2 in a cell four times as large, and by 0.2 with 60% more starts, which moved a mean of six sites by 0.1. Most hardly moved, and a few by 1 eV or more. Those starts moved HSE06's vertical levels by 0.4 eV, and formation energies in both HSE06 and r²SCAN by 0.2, apart from two sites in Si₃N₄. Where we compared them, HSE06's gaps of such cells lay from about 1.5 eV under measured ones (SiO₂ and AlN) to about 1 over (Nb₂O₅), so whether a level near an edge is in a real film's gap isn't settled.", "check_against_measurements": "In HSE06, eleven vertical levels in amorphous oxides were 0.9 eV from measured absorption, photoemission and detrapping energies (root mean square), which misses our bar of 0.6, though an absorption also has the attraction that these leave out. The error in a change was 1.2 eV, against 2.1 for predicting none. HSE06's thermodynamic levels in two silicate glasses failed against redox potentials in melts: under 80% of pairs were in order, and changes were worse than predicting none. A melt compensates each charge and these cells don't, and the errors follow the defect's charge, by about 1 eV for each unit.", "definitions": "A level is the Fermi level at which two relaxed charges are equal in energy, whatever barrier lies between them. A vertical level keeps the atoms of its first charge, and has no attraction between electron and hole. Each method's edges are its own highest filled and lowest empty levels of the same cell with nothing added. They can be tail states, and they and the film's own traps can lie on the miscoordinated atoms that a fast quench leaves. U is the level at which a charge gains an electron less that at which it loses one. It is given only at sites where every carrier is on or beside the defect, so its mean needn't be the difference of the mean levels. A carrier counts as spread if under about half of it lies in a sphere of 15 atoms' volume. So small a cell can't hold a shallow, hydrogen-like state. A state with no unpaired electron is spin-restricted. Each method has its own state of each charge, which is the lowest that it found, except that one with a spread carrier has to be 0.7 eV lower to count, and one with a carrier trapped elsewhere 0.5 eV. Charges that weren't tried can be lower, as the film itself can trap further carriers. A bond is any contact within 0.45 Å of the covalent radii's sum that no third atom bridges at over 80°. Formation energies have the Fermi level at the method's own valence edge, and exchange atoms with H₂ molecules and O₂ molecules. They leave out what the glass itself gained, where undoing the defect shows a gain.", "charges_tried": ["+1", "0", "−1"], "sites": 6, "levels": [{"charges": "+1/0", "above_valence_edge_in_hse06_ev": {"mean": 4.67, "standard_deviation": 0.46, "sites": 6}, "below_conduction_edge_in_hse06_ev": {"mean": 1.27, "standard_deviation": 0.41, "sites": 6}, "above_valence_edge_by_site_in_hse06_ev": [4.54, 4.64, 5.27, 5.03, 4.6, 3.94], "above_valence_edge_where_all_carriers_are_on_or_beside_the_defect_in_hse06_ev": {"mean": 4.6, "standard_deviation": 0.47, "sites": 5}, "above_valence_edge_in_r2scan_ev": {"mean": 3.81, "standard_deviation": 0.46, "sites": 6}, "notes_on_hse06": ["At 4 of the 6 sites the spin changes on the atoms beside the H, and hardly on the H itself.", "At 1 of the 6 sites a carrier lies mainly on the film's atoms beyond the defect's first neighbours at charge 0, in a trap that the film has anyway or that the defect made."]}, {"charges": "0/−1", "above_valence_edge_in_hse06_ev": {"mean": 4.44, "standard_deviation": 0.52, "sites": 6}, "below_conduction_edge_in_hse06_ev": {"mean": 1.5, "standard_deviation": 0.55, "sites": 6}, "above_valence_edge_by_site_in_hse06_ev": [5.15, 3.66, 4.37, 4.8, 4.52, 4.15], "above_valence_edge_where_all_carriers_are_on_or_beside_the_defect_in_hse06_ev": {"mean": 4.37, "standard_deviation": 0.54, "sites": 5}, "above_valence_edge_in_r2scan_ev": {"mean": 3.65, "standard_deviation": 0.49, "sites": 6}, "notes_on_hse06": ["At 4 of the 6 sites the spin changes on the atoms beside the H, and hardly on the H itself.", "At 1 of the 6 sites a carrier lies mainly on the film's atoms beyond the defect's first neighbours at charge 0, in a trap that the film has anyway or that the defect made."]}, {"charges": "+1/−1", "above_valence_edge_in_hse06_ev": {"mean": 4.55, "standard_deviation": 0.38, "sites": 6}, "below_conduction_edge_in_hse06_ev": {"mean": 1.38, "standard_deviation": 0.37, "sites": 6}, "above_valence_edge_by_site_in_hse06_ev": [4.84, 4.15, 4.82, 4.92, 4.56, 4.04], "above_valence_edge_in_r2scan_ev": {"mean": 3.73, "standard_deviation": 0.37, "sites": 6}}], "vertical_levels": [{"from_charge": "+1", "to_charge": "0", "above_valence_edge_in_hse06_ev": {"mean": 5.72, "standard_deviation": 0.07, "sites": 2}, "below_conduction_edge_in_hse06_ev": {"mean": 0.23, "standard_deviation": 0.16, "sites": 2}, "above_valence_edge_by_site_in_hse06_ev": [5.77, 5.67, null, null, null, null], "notes_on_hse06": ["At 4 of the 6 sites there is no value, as a carrier lay away from the defect, the orbital nearest the gap wasn't the defect's, the changed state wasn't found on it, or a calculation failed. The mean leaves such sites out."]}, {"from_charge": "0", "to_charge": "+1", "above_valence_edge_in_hse06_ev": {"mean": 2.93, "standard_deviation": 1.04, "sites": 5}, "below_conduction_edge_in_hse06_ev": {"mean": 3.01, "standard_deviation": 0.98, "sites": 5}, "above_valence_edge_by_site_in_hse06_ev": [3.09, 3.45, 4.0, null, 2.91, 1.22], "notes_on_hse06": ["At 1 of the 6 sites there is no value, as a carrier lay away from the defect, the orbital nearest the gap wasn't the defect's, the changed state wasn't found on it, or a calculation failed. The mean leaves such sites out."]}, {"from_charge": "0", "to_charge": "−1", "above_valence_edge_in_hse06_ev": {"mean": 5.96, "standard_deviation": 0.22, "sites": 4}, "below_conduction_edge_in_hse06_ev": {"mean": -0.04, "standard_deviation": 0.2, "sites": 4}, "above_valence_edge_by_site_in_hse06_ev": [6.11, 6.17, null, null, 5.7, 5.84], "notes_on_hse06": ["At 2 of the 6 sites it lies within the conduction band.", "At 2 of the 6 sites there is no value, as a carrier lay away from the defect, the orbital nearest the gap wasn't the defect's, the changed state wasn't found on it, or a calculation failed. The mean leaves such sites out."]}, {"from_charge": "−1", "to_charge": "0", "above_valence_edge_in_hse06_ev": {"mean": 2.71, "standard_deviation": 0.96, "sites": 5}, "below_conduction_edge_in_hse06_ev": {"mean": 3.23, "standard_deviation": 1.0, "sites": 5}, "above_valence_edge_by_site_in_hse06_ev": [4.13, 1.88, 2.14, null, 3.26, 2.14], "notes_on_hse06": ["At 1 of the 6 sites there is no value, as a carrier lay away from the defect, the orbital nearest the gap wasn't the defect's, the changed state wasn't found on it, or a calculation failed. The mean leaves such sites out."]}], "u_by_charge_in_hse06_ev": {"0": {"mean": -0.23, "standard_deviation": 0.7, "sites": 5}}, "states_in_hse06": [{"charge": "+1", "sites_where_it_is_the_lowest_of_the_charges_tried_somewhere_in_the_gap": 6, "sites_by_unpaired_electrons": {"0": 6}, "bonds_of_the_added_H": {"Hf": {"mean_number": 1.2, "mean_length_angstrom": 2.16}, "Si": {"mean_number": 0.8, "mean_length_angstrom": 1.55}}, "formation_energy_in_hse06_ev": {"mean": 1.3, "standard_deviation": 0.59, "sites": 6}, "formation_energy_in_r2scan_ev": {"mean": 2.27, "standard_deviation": 0.58, "sites": 6}}, {"charge": "0", "sites_by_where_its_carriers_lie": {"on or beside the defect": 5, "some trapped elsewhere in the film": 1}, "sites_where_it_is_the_lowest_of_the_charges_tried_somewhere_in_the_gap": 2, "sites_by_unpaired_electrons": {"1": 6}, "sites_by_element_with_most_spin": {"Hf": 5, "Si": 1}, "the_guests_spin_and_bonds_are_of": "the 5 of these sites with no carrier elsewhere", "spin_on_the_added_H_where_the_state_has_unpaired_electrons": {"mean": 0.09, "standard_deviation": 0.07, "sites": 5}, "bonds_of_the_added_H": {"Hf": {"mean_number": 1.4, "mean_length_angstrom": 2.14}, "Si": {"mean_number": 0.6, "mean_length_angstrom": 1.49}}, "formation_energy_in_hse06_ev": {"mean": 5.97, "standard_deviation": 0.29, "sites": 6}, "formation_energy_in_r2scan_ev": {"mean": 6.08, "standard_deviation": 0.28, "sites": 6}}, {"charge": "−1", "sites_by_where_its_carriers_lie": {"on or beside the defect": 6}, "sites_where_it_is_the_lowest_of_the_charges_tried_somewhere_in_the_gap": 6, "sites_by_unpaired_electrons": {"0": 6}, "bonds_of_the_added_H": {"Hf": {"mean_number": 1.5, "mean_length_angstrom": 2.05}, "Si": {"mean_number": 0.3, "mean_length_angstrom": 1.52}}, "formation_energy_in_hse06_ev": {"mean": 10.41, "standard_deviation": 0.26, "sites": 6}, "formation_energy_in_r2scan_ev": {"mean": 9.73, "standard_deviation": 0.24, "sites": 6}}], "film": {"cells": 6, "atoms_in_a_cell": {"Hf": 18, "O": 72, "Si": 18}, "atoms_of_all_its_cells_by_number_of_bonds_in_r2scan": {"Hf": {"5": 20, "6": 59, "7": 25, "8": 4}, "O": {"2": 219, "3": 196, "4": 17}, "Si": {"4": 107, "5": 1}}, "density_in_r2scan_rvv10_g_per_cm3": 5.42, "static_dielectric_constant_in_r2scan": 9.19, "electronic_dielectric_constant_in_r2scan": 3.09, "gap_in_hse06_ev": 5.94, "gap_in_r2scan_ev": 4.77, "cells_found_to_trap_one_hole_stably_with_nothing_added_in_hse06": "6 of 6", "level_of_that_hole_above_valence_edge_in_hse06_ev": {"mean": 0.82, "standard_deviation": 0.19, "sites": 6}, "cells_found_to_trap_one_electron_stably_with_nothing_added_in_hse06": "6 of 6", "level_of_that_electron_above_valence_edge_in_hse06_ev": {"mean": 5.36, "standard_deviation": 0.13, "sites": 6}}, "run_times": ["a batch of r²SCAN relaxations in our DFT code, 84 runs (108 atoms): 13 to 708 s each on 16 vCPUs (AMD EPYC, Intel Xeon).", "a batch of HSE06 relaxations in our DFT code, 32 runs (2 to 108 atoms): 13 to 1,143 s each on 16 vCPUs (AMD EPYC).", "a batch of HSE06 single points in our DFT code, 6 runs (108 atoms): 179 to 2,828 s each on 16 vCPUs (AMD EPYC)."]}